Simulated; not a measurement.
{"title": "Selective deposition: Ru(EtCp)₂ [bis(ethylcyclopentadienyl)ruthenium] on a layer of the inhibitor Hacac [acetylacetone (enol)] on bare Cu(111)", "layer": {"each_molecule_binds_by": "Hacac → C₅H₇O₂* + ½ H₂", "molecules_in_the_full_cell": 4, "molecules_per_nm2": 2.7, "note": "The layer is taken as given here, whether or not it would form and last at a process's temperature."}, "notation": "A star marks what is bound to the surface, and an inhibitor's group is written as its formula in square brackets.", "series": [{"series": "Selective deposition: Ru(EtCp)₂ [bis(ethylcyclopentadienyl)ruthenium] on a layer of Hacac [acetylacetone (enol)] on each surface", "what_changes": "the surface"}, {"series": "Selective deposition: each precursor on a layer of Hacac [acetylacetone (enol)] on bare Cu(111)", "what_changes": "the precursor"}, {"series": "Selective deposition: Ru(EtCp)₂ [bis(ethylcyclopentadienyl)ruthenium] on a layer of each inhibitor on bare Cu(111)", "what_changes": "the inhibitor"}], "method": {"slab": "The slab was cut from the bulk crystal, with 4 atomic layers. The lowest 2 are held at the bulk's places. Its pattern was then repeated in a wider cell. Learned potentials proposed the layer's packing. For this record DFT relaxed all but the 54 held atoms of the slab's 164 (Cu₁₀₈C₂₀H₂₈O₈), in a periodic cell of 13.08 by 13.08 Å at 120° (1.48 nm²) that is 30 Å high. Those atoms and that height are the full layer's.", "dft": "Plane-wave PAW DFT, with a cutoff of 540 eV (around which the plane waves fade out), a 2×2 mesh of k-points shifted from Γ by 0.5 and 0.5 of a step, Gaussian smearing of 0.2 eV and a dipole correction. Each gas is one molecule in a box, at the same cutoff. Structures were converged on r²SCAN+rVV10's own forces, to 0.05 eV/Å, or at worst 0.1, unless a doubt says otherwise, by our optimiser, in which a learned potential only chooses the next point. Each energy is then a single point with a search for lower electronic states, magnetic ones included. The values in optB88-vdW and rev-vdW-DF2 are such single points on r²SCAN+rVV10's structures, and not those methods' own minima or saddles.", "search": "The structures were proposed by the potential PET-MAD (PET-MAD-S 1.6, learned from r²SCAN without spin), with D3(BJ) added. For binding, the whole precursor was dropped on the layer from up to 30 starts, and the lowest were briefly annealed with the layer. A reaction's own start counts as bound too, unless the potential's way in to it has a hump that would hinder it. A lower start behind such a hump is noted, or listed as a reaction if it binds by over 1.8 eV. Each search's energies count from the lowest, in DFT, of a few forms of the layer alone, among them any lower one that it had itself made. These reactions were searched, unless a note says otherwise: up to three sorts with the face itself, at the roomiest places that the layer leaves, and the likeliest of a few sorts of attack on the inhibitor. For each, the precursor was lowered into the layer from up to 30 starts, held with its bonds half made, and annealed. The lowest structures were climbed to saddles, or scanned along those bonds. Where the top was low, the precursor was also drawn back out by stages, to look for a higher point on its way in. DFT then converged the best path's top and its products, but didn't follow the path between them. A saddle has a negative curvature in DFT along the reacting bonds, and may have soft unstable motions besides. Where none was reached, the top is a structure that springs held, without the springs' energy, which can lie above or below the true saddle. Where the way in has a top too, the values are for the one whose free energy at 500 K is estimated to be higher, and each rate takes whichever is higher by its own method and temperature. A second learned potential also annealed some of the best structures, and its structure is used where DFT found that clearly lower. A lower pose or path, or another reaction altogether, may exist.", "states": "All of these are r²SCAN+rVV10's, unless a key names another method. An atom's number is its place in the cell, and a bonded neighbour is any atom within about 1.3 times the sum of the covalent radii, which at a saddle can be a mere contact. Energies count from the surface before the step, with any arriving gas far away. The dipole is the whole cell's, and is positive where its positive end is on top. The room above a site is the mean distance to the inhibitors' nearest heavy atom from points 1.5, 3 and 4.5 Å above it, each counted up to 6 Å. Positions are those of the precursor and the atoms that hold it, with the vacuum along +z.", "rates": "Rates are by transition-state theory, from each named method's energies on r²SCAN+rVV10's structures, with a value for each temperature. The spread is the range of the methods' logarithms. rev-vdW-DF2 and optB88-vdW are close kin, so their agreement shows little. Gases are ideal, with their translation, rigid rotation, symmetry number and spin. Estimated vibrations come from a rule of ours, which turns a gas's rigid motions into soft vibrations and is fitted to calculated ones, so their prefactors are only typical ones. On 919 calculated states, most of them outside that fit, it misses the free energy's thermal part by 12% on average (about 13-fold in a rate at 280 °C), and by far more with bulky ligands, so it's shifted to match a like calculated state where there is one. For a bulky precursor that is bonded or reacting on an insulator's layer, that shift instead comes from fits of ours to how tightly its structure is held, made on about 4,000 calculated states. With each face left out in turn, they miss those states' thermal part by 5% on average (about threefold in a rate at 250 °C). They're less sure in the most crowded states, and at a top that is no saddle. On a conductor's layer the same fits are used, and are less sure, since they were made on insulators. They're corrected there by half of their mean miss on the clean face, for that precursor or else for others. Every site is taken to cover 0.2 nm², to match the calculated one, to ignore its neighbours and to trap each molecule that strikes it while it's empty. Desorption follows from that by detailed balance. “At once” marks a constant over kT/h, about 10¹³ s⁻¹, where this theory fails and no spread is given. A reaction's rate is how fast an unreacted site is converted for good, if that were its only reaction. A product can fall back until its by-product leaves, or until a further step uses it up, which is assumed to take a second. Only the time that a site spends unreacted is counted, so a rate can exceed that step's. An H atom that splits off an arriving molecule on a metal is assumed not to return. The rate includes the wait for a molecule, so it can't exceed the collisions, and methods that all reach that limit may still differ on the barrier. Tunnelling, other conformers and a weakly bound molecule's free gliding are left out, so the spread isn't the whole error. These are single steps on an ideal face, and not rates of growth."}, "known_errors": ["This method's transition states missed our check against measurements: r²SCAN+rVV10 put 18 of 19, mostly of small molecules on silicon and metals, lower against the gas than experiments do, and was off by 0.38 eV on average (76% of their mean size, or 3.7 decades in a rate at 250 °C), and rev-vdW-DF2 by 0.30 eV (59%). A second check judged r²SCAN+rVV10's mean errors by pass marks that we fixed beforehand. Its measurements are mostly of small molecules, and its desorptions mostly of weakly bound ones, near 200 K. The 55 free-energy barriers to desorption from metals were 22% off, mostly too high, which passes, but is no better than guessing one value for all (rev-vdW-DF2 was 30% off, mostly too low, and misses). Without Au and Ag r²SCAN+rVV10's error is 32%, which would miss. The 31 on bare oxides and graphite were 18% off, which passes (rev-vdW-DF2 was 29% off, and misses). The 20 prefactors of desorption were 1.5 decades off, mostly too high, which only just passes, but is no better than guessing one value for all. The 16 free-energy barriers to a first reaction on metals were 26% off, mostly too low, which misses (rev-vdW-DF2 was 26% off, mostly too low, and misses). The 14 free-energy barriers to a layer's decomposition on metals were 51% off, mostly too high, which misses, and is no better than guessing one value for all (rev-vdW-DF2 was 50% off, and misses). The worst was four times too high, in a perfect layer that left its fragments no free site, and 3 more layers gave no value. The 10 chances that a precursor reacts at a collision were 4.2 decades off, too high in 8, which misses, and is no better than guessing one value for all (rev-vdW-DF2 was 4.0 decades off, too high in 8, and misses). About half of those references are our estimates from the dose that saturates a face, whereas the calculation is for its best site. The 12 chances that H₂ or CH₄ reacts at a collision with a metal were 1.6 decades off, too high in 12, which passes (rev-vdW-DF2 was 1.0 decades off, too high in 10, and passes). The 43 full layers' densities were 27% off, which misses. On metals the outcome was right for 42 of 43 molecules that react on heating, and 18 of 27 that leave whole, which misses. Another 5 of its slowest cases hadn't ended. No rate was checked for a precursor of Mo, Ru or Hf, on a native oxide, or for any precursor on a layer.", "The layer is one packing in a small periodic cell, on an ideal slab, and a missing molecule repeats in every cell. A real layer has a range of gaps, and boundaries and dirt, and can spread aside to make room. A co-reactant can also change it, as by hydrolysing a silane's remaining ligands. So these numbers don't say whether a real film grows. No barrier in a layer has been checked against a measurement.", "Forty cases on layers were searched again, from another seed and with twice the effort. In r²SCAN+rVV10, 76 bound states moved by 0.06 eV on average (5% of the binding), and three were lower by 0.2 to 0.9 eV. 126 reactions' tops moved by 0.15 eV (13% of their mean distance from the gas's level): 12 were lower by 0.2 to 1.3 eV, and 14 higher by 0.2 to 1.0. So the fastest rate at 250 °C moved over a hundredfold on 17 of 75 faces. Both searches share their potentials and their rules for sites, and can miss the same path.", "Outside the rates, energies are electronic ones, extrapolated to no smearing, with no zero-point, thermal or entropy terms and no spin–orbit coupling. They hold for this slab and coverage, and the slab's size wasn't varied for this case.", "These are calculated steps on ideal slabs, and no forecast of whether or where a film grows, even where the methods agree. A rule that we built on such steps called 22 of 50 published cases of selective deposition rightly (44%), where always saying “no selectivity” gets 25."], "on_the_full_layer": {"the_layer_alone": {"room_above_the_roomiest_site_Å": 2.5, "work_function_eV": 3.07, "dipole_e_Å": 1.56}, "binding": {"value": {"quantity": "adsorption energy of the whole precursor, which is negative where it binds", "eV": {"r²SCAN+rVV10": -0.71, "optB88-vdW": -0.89, "rev-vdW-DF2": -0.61}, "agreement": "The slab's 3 methods with dispersion agree on the sign, and span 0.28 eV, or 39% of r²SCAN+rVV10's value."}, "held_by": "no bond or hydrogen bond, going by distances", "shortest_distances_Å": {"its Ru to an inhibitor's H": 3.04}, "height_of_its_Ru_above_the_undisturbed_layer's_highest_heavy_atom_Å": 3.3, "bader_charge_of_the_bound_molecule_e": 0.0}, "reactions": [{"sort": "scission of its Ru–EtCp bond", "equation": "Ru(EtCp)₂ → Ru(EtCp)* + EtCp*", "outcome": "Its products didn't keep their bonds as DFT relaxed them."}, {"sort": "scission of one of its C–H bonds", "equation": "Ru(EtCp)₂ → C₁₄H₁₇Ru* + H*, by C–H scission"}, {"sort": "an attack at the O that anchors the inhibitor, with a ligand going to the face's Cu", "equation": "[C₅H₇O₂]* + Ru(EtCp)₂ → EtCp* + [C₅H₇O₂]Ru(EtCp)*", "outcome": "Its products didn't keep their bonds as DFT relaxed them."}], "rates": {"celsius": [150, 250, 350], "gas_pressure_Pa": 10, "log10_collisions_with_a_site_per_second": [4.2, 4.1, 4.1], "the_whole_molecule": {"vibrations": "estimated", "entropy_of_adsorption_J_per_mol_K_at_250_C_and_1_bar": -198, "desorption": {"log10_prefactor_per_second_at_250_C": 18.2, "arrhenius_activation_energy_eV_at_250_C": {"r²SCAN+rVV10": 0.6, "optB88-vdW": 0.78}, "log10_rate_constant_per_second": {"r²SCAN+rVV10": [11.1, 12.5, "at once"], "rev-vdW-DF2": [12.3, "at once", "at once"], "optB88-vdW": [8.9, 10.7, 11.9], "spread": [3.4, null, null]}}, "log10_share_of_sites_taken_if_it_did_not_react": {"r²SCAN+rVV10": [-6.9, -8.4, -9.3], "rev-vdW-DF2": [-8.1, -9.3, -10.1], "optB88-vdW": [-4.8, -6.6, -7.8], "spread": [3.3, 2.7, 2.3]}}, "reactions": [{"equation": "Ru(EtCp)₂ → C₁₄H₁₇Ru* + H*, by C–H scission"}]}}, "on_the_layer_with_one_molecule_missing": {"the_layer_alone": {"room_above_the_roomiest_site_Å": 4.1, "work_function_eV": 3.22, "dipole_e_Å": 1.43}, "binding": {"origin": "It was proposed on the full layer, and DFT began from that layer's structures less the missing molecule, since the search here had found nothing as low.", "doubts": ["Some of these results are doubtful; see the notes after them."], "value": {"quantity": "adsorption energy of the whole precursor, which is negative where it binds", "eV": {"r²SCAN+rVV10": -1.04, "optB88-vdW": -1.12, "rev-vdW-DF2": -0.78}, "agreement": "The slab's 3 methods with dispersion agree on the sign, and span 0.34 eV, or 33% of r²SCAN+rVV10's value."}, "held_by": "no bond or hydrogen bond, going by distances", "shortest_distances_Å": {"its H to the face's Cu": 2.82}, "height_of_its_Ru_above_the_undisturbed_layer's_highest_heavy_atom_Å": 0.9, "bader_charge_of_the_bound_molecule_e": -0.06, "notes_on_the_results": {"doubts": ["The search moved inhibitors by up to 2.5 Å across the face, and the energies include that. No barrier to those moves was calculated, so the layer may block more than this shows."]}}, "reactions": [{"sort": "scission of its Ru–EtCp bond", "equation": "Ru(EtCp)₂ → Ru(EtCp)* + EtCp*", "outcome": "Its products didn't keep their bonds as DFT relaxed them."}, {"sort": "scission of one of its C–H bonds", "equation": "Ru(EtCp)₂ → C₁₄H₁₇Ru* + H*, by C–H scission"}, {"sort": "an attack at the O that anchors the inhibitor, with a ligand going to the face's Cu", "equation": "[C₅H₇O₂]* + Ru(EtCp)₂ → EtCp* + [C₅H₇O₂]Ru(EtCp)*", "outcome": "Its products didn't keep their bonds as DFT relaxed them."}], "rates": {"celsius": [150, 250, 350], "gas_pressure_Pa": 10, "log10_collisions_with_a_site_per_second": [4.2, 4.1, 4.1], "the_whole_molecule": {"vibrations": "estimated", "entropy_of_adsorption_J_per_mol_K_at_250_C_and_1_bar": -198, "desorption": {"log10_prefactor_per_second_at_250_C": 18.2, "arrhenius_activation_energy_eV_at_250_C": {"r²SCAN+rVV10": 0.92, "rev-vdW-DF2": 0.67, "optB88-vdW": 1.0}, "log10_rate_constant_per_second": {"r²SCAN+rVV10": [7.2, 9.3, 10.8], "rev-vdW-DF2": [10.3, 11.8, 12.8], "optB88-vdW": [6.3, 8.6, 10.1], "spread": [4.0, 3.2, 2.7]}}, "log10_share_of_sites_taken_if_it_did_not_react": {"r²SCAN+rVV10": [-3.0, -5.2, -6.7], "rev-vdW-DF2": [-6.1, -7.7, -8.7], "optB88-vdW": [-2.1, -4.4, -6.0], "spread": [4.0, 3.3, 2.7]}}, "reactions": [{"equation": "Ru(EtCp)₂ → C₁₄H₁₇Ru* + H*, by C–H scission"}]}}, "run_times": ["annealing of the layer with the learned potential PET-MAD and D3(BJ), 2 runs (150 to 164 atoms): 570 to 746 s each on 16 vCPUs (AMD EPYC).", "search for the precursor's poses on the layer with the learned potential PET-MAD and D3(BJ), 2 runs (183 to 197 atoms): 843 to 962 s each on 16 vCPUs (AMD EPYC, Intel Xeon).", "search for the precursor's reaction in the layer with the learned potential PET-MAD and D3(BJ), 6 runs (183 to 197 atoms): 2,709 to 4,767 s each on 16 vCPUs (AMD EPYC, Intel Xeon).", "r²SCAN+rVV10 relaxation of a molecule in the DFT code, with the learned potential PET-MAD choosing the steps, 2 runs (33 atoms): 48 to 336 s each on 16 vCPUs (AMD EPYC).", "r²SCAN+rVV10 single point of a molecule in the DFT code, with a search for lower electronic states (33 atoms): 36 s on 16 vCPUs (AMD EPYC).", "r²SCAN+rVV10 relaxation, with the learned potential PET-MAD choosing the steps, 20 runs (150 to 197 atoms): 105 to 2,216 s each on 16 vCPUs (AMD EPYC, Intel Xeon).", "anneals by molecular dynamics, and relaxations with a learned potential, and not DFT, 7 runs (183 to 197 atoms): 78 to 240 s each on one shared H100.", "r²SCAN+rVV10 single point, with a search for lower electronic states, 9 runs (150 to 197 atoms): 1,118 to 3,494 s each on 16 vCPUs (AMD EPYC, Intel Xeon).", "r²SCAN+rVV10 search for a saddle in the DFT code, with the learned potential PET-MAD choosing the steps, 4 runs (183 to 197 atoms): 455 to 653 s each on 16 vCPUs (AMD EPYC).", "rev-vdW-DF2 single point, with a search for lower electronic states, 8 runs (150 to 197 atoms): 520 to 3,732 s each on 16 vCPUs (AMD EPYC, Intel Xeon).", "optB88-vdW single point, with a search for lower electronic states, 9 runs (150 to 197 atoms): 506 to 3,518 s each on 16 vCPUs (AMD EPYC, Intel Xeon).", "rev-vdW-DF2 single point of a molecule in the DFT code, with a search for lower electronic states (33 atoms): 32 s on 16 vCPUs (AMD EPYC).", "optB88-vdW single point of a molecule in the DFT code, with a search for lower electronic states (33 atoms): 22 s on 16 vCPUs (AMD EPYC).", "a run of the DFT code that needed more memory (197 atoms): 977 s on 16 vCPUs (AMD EPYC).", "rev-vdW-DF2 single point, with a search for lower electronic states (197 atoms): 561 s on 32 vCPUs (Intel Xeon)."]}